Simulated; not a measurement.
{"property": "adsorption energy", "adsorbate": "SiMe3(NMe2)", "adsorbate_name": "(dimethylamino)trimethylsilane", "adsorbate_formula": "C5H15NSi", "surface": "bare monoclinic HfO₂(-111)", "series": ["Adsorption of trimethylsilyl compounds, Me3SiX, on bare monoclinic HfO₂(-111), changing the group X", "Adsorption of SiMe3(NMe2) on bare oxides, changing the oxide", "Adsorption of SiMe3(NMe2) on bare HfO₂, changing its form and face", "Adsorption of SiMe3(NMe2) on monoclinic HfO₂(-111), changing how the surface is ended"], "definition": "The energy of the slab with one adsorbate, less those of the relaxed clean slab and the free adsorbate, so that a negative one means binding. It has no zero-point, thermal or spin–orbit term.", "method": "Plane-wave PAW DFT, with a dipole correction and Gaussian smearing of 0.01 eV, extrapolated to none. r²SCAN+rVV10 relaxed the slabs at a cutoff of 570 eV with the Γ point. rev-vdW-DF2, RPBE-D3, HSE06-D3 and ωB97M-V are self-consistent single points on those structures, at 510 eV (570 for ωB97M-V). D3 is the dftd3 library's, with zero damping for RPBE and Becke–Johnson damping for HSE06. The free adsorbate is in a box, at Γ, relaxed from a conformer that the learned potential OrbMol chose. The DFT code's cutoffs are the middle of a smooth edge, and its single points have its search for lower electronic states. The slab's runs have no spin, and that with the adsorbate was tested for a magnetic state.", "slab": "The slab was cut from the bulk crystal, with 3 trilayers, of which the lowest is held. Its back is bare and relaxed. Its cell has 72 O and 36 Hf, and one adsorbate on one side, which is 0.76 per nm².", "search": "The learned potential PET-MAD with D3 and another learned potential proposed poses from 240 starts and 48 further moves. DFT took a few steps in 10 trials, and went on to relax 5. The search was for the whole molecule, and didn't look for its reactions, whose products may lie much lower. Starts were put in contact, so a barrier may lie between the gas and a structure here.", "known_errors": "Against 25 measured energies of small molecules on bare MgO, TiO₂ and ZnO, r²SCAN+rVV10 passed our check. It missed them by 0.12 eV on average (20% of their mean), always binding too strongly, and changes between like cases by 0.08 eV (23%). The other methods' errors in the energies were 9% in rev-vdW-DF2, 17% in RPBE-D3, 24% in HSE06-D3 and 19% in ωB97M-V. None of those adsorbates had Si, so this case counts as unchecked. In 76 adsorptions of molecules on silicon and, less often, its oxide and nitride, mostly weak ones, the mean differences from our values corrected to CCSD(T) were 8% (0.05 eV) for r²SCAN+rVV10, 10% for rev-vdW-DF2, 12% for ωB97M-V, 15% for RPBE-D3 and 17% for HSE06-D3. In 70 random cases, two searches that were at least as thorough as this one differed by over 0.05 eV in five (by up to 1.2 eV, or about 50%), and in a sixth only one of them found a minimum with the molecule whole. So a lower structure is missed in a few per cent or more. In 25 cases, 1.3 to 2 times the area moved the energy by 0.02 eV on average (1%), and 0.19 at most. In 27 cases on nine crystalline faces, a slab half as thick again moved it by 0.01 eV on average (1%) and 0.08 at most, but on rutile TiO₂(110) the thickness moved it by up to 0.3 eV (12%).", "adsorption_energy_eV": {"r²SCAN+rVV10": -1.42, "rev-vdW-DF2": -1.16, "RPBE-D3": -1.19, "HSE06-D3": -1.51, "ωB97M-V": -1.52}, "agreement": "The 5 functionals agree on the sign. They span 0.36 eV, or 25% of r²SCAN+rVV10's value.", "log10_of_the_desorption_rate_per_s": {"about": "Only an estimate, which takes the binding energy for the barrier. Its prefactor of 1e16 per second is assumed, and could be off by two or three powers of ten. Each 0.1 eV of error in the energy is about another, and r²SCAN+rVV10 mostly binds too strongly, so the true rate is probably higher, and may lie outside the range. A reaction may come first.", "150 °C": {"r²SCAN+rVV10": -1, "range_over_the_functionals": [-2, 2]}, "300 °C": {"r²SCAN+rVV10": 4, "range_over_the_functionals": [3, 6]}}, "in_r²SCAN+rVV10": {"geometry": {"about": "A bond here is a distance within 0.4 Å of the sum of two covalent radii, or 0.3 Å with H.", "binding": "Its N is bonded to 1 Hf of the surface.", "bonds_to_the_surface": {"adsorbate N (which had bonds to 2 C and 1 Si) to surface Hf (which had bonds to 6 O)": {"ang": [2.51], "bond_index_ICOBI": [0.31]}}, "height_of_its_lowest_N_over_the_outermost_O_ang": 1.69, "its_most_changed_bonds_free_and_adsorbed_ang": {"Si–N": [[1.735, 1.815]], "C–N": [[1.449, 1.489], [1.449, 1.481]], "Si–C": [[1.869, 1.859], [1.869, 1.875], [1.877, 1.873]]}, "angles_free_and_adsorbed_deg": {"at its bonded N": [[111.6, 120.0, 120.1], [107.5, 108.0, 110.3]]}, "largest_move_in_the_slab_but_for_H_ang": {"Hf": 0.14}, "shortest_distance_to_its_periodic_images_ang": 6.87}, "parts_of_the_energy_eV": {"straining_the_slab": 0.22, "straining_the_adsorbate": 0.28, "joining_the_two_in_those_shapes": -1.92}, "rVV10's_term_within_the_whole_eV": -0.58, "bader_charges_e": {"net_on_the_adsorbate's_atoms": 0.06, "at_its_closest_bonds_before_and_after": {"adsorbate N (which had bonds to 2 C and 1 Si)": [-1.51, -1.46], "surface Hf (which had bonds to 6 O)": [2.69, 2.71]}}, "dipole_of_the_free_adsorbate_debye": 0.21, "shift_of_the_vacuum_level_on_adsorption_eV": -0.87, "other_relaxed_structures": [{"binding": "Its H is near enough to the surface's Hf for a long or partial bond.", "closest_bonds": ["adsorbate H (which had bonds to 1 C) to surface Hf (which had bonds to 6 O), 2.63 Å"], "energy_from_the_same_zero_eV": -0.94}], "structure": {"about": "In Å, from the slab's nearest atom, with z along the outward normal.", "cell_ang": [[11.87, 0.0, 0.0], [-4.945, 11.033, 0.0], [0.0, 0.0, 30.0]], "adsorbate": ["Si -1.15 2.27 2.58", "C 0.65 1.80 2.54", "H 0.93 1.43 1.55", "H 1.25 2.68 2.79", "H 0.88 1.02 3.26", "C -1.38 4.00 1.89", "H -0.62 4.22 1.13", "H -1.18 4.72 2.69", "H -2.39 4.20 1.53", "C -1.77 2.34 4.35", "H -2.78 2.75 4.41", "H -1.11 2.99 4.91", "H -1.77 1.37 4.85", "C -1.80 -0.32 2.28", "N -2.12 1.01 1.69", "C -3.56 1.25 1.88", "H -0.75 -0.56 2.08", "H -2.42 -1.07 1.80", "H -2.00 -0.33 3.35", "H -3.85 2.25 1.57", "H -3.86 1.09 2.92", "H -4.13 0.53 1.28"], "nearest_atoms_of_the_slab": ["O 0.00 0.00 0.00", "O -2.82 -1.05 -0.55", "O -2.77 2.78 -0.52", "Hf -1.56 4.31 -1.16", "Hf -1.61 0.87 -0.77", "O 0.47 4.86 -1.15", "O -0.32 2.54 -0.90", "O -5.68 3.66 -0.01", "Hf -4.67 -0.61 -1.45", "O -2.16 6.36 -0.55", "O -5.81 1.18 -1.15", "Hf -4.61 2.84 -1.47", "Hf 1.58 3.07 -1.45", "O 3.44 2.67 -0.54", "O -3.46 0.95 -2.14", "O 0.57 7.34 0.00", "Hf -2.22 -3.07 -1.17", "O 2.86 -0.93 -0.46", "O 2.01 1.07 -1.96", "O -6.58 -1.14 -0.94", "O -3.60 4.76 -1.96", "Hf 0.99 -0.83 -1.46", "O -0.20 -2.51 -1.11"]}}, "orbital_levels_from_the_vacuum_eV": {"about": "A thin slab's edges differ from a thick crystal's, and may be those of either face. An empty level within 1.2 eV of the vacuum is left out.", "r²SCAN+rVV10": {"clean_slab_over_the_whole_zone": {"highest_filled": -6.84, "lowest_empty": -2.36}, "free_adsorbate": {"highest_filled": -4.97}, "clean_slab_on_the_mesh": {"highest_filled": -6.86, "lowest_empty": -2.3}, "with_the_adsorbate_on_the_mesh": {"highest_filled": -6.0, "lowest_empty": -1.45, "shares_of_those_on_the_adsorbate": [0.0, 0.01]}}, "HSE06": {"clean_slab_over_the_whole_zone": {"highest_filled": -7.52, "lowest_empty": -1.91}, "free_adsorbate": {"highest_filled": -5.67}, "with_the_adsorbate_on_the_mesh": {"highest_filled": -6.7, "shares_of_those_on_the_adsorbate": [0.0]}}}, "runs_below": "They are those on the slab with its adsorbate, and any that ran out of memory. The references' had like inputs, and are left out with their warnings. The first steps were stopped after six on purpose, which the DFT code can call a failure.", "run_times": ["relaxations with a learned potential, and not DFT (130 atoms): 45 s on one shared H100.", "search for poses with the learned potential PET-MAD-S 1.6.0 and D3 (130 atoms): 1,644 s on 16 vCPUs (AMD EPYC).", "r²SCAN+rVV10 first steps from several poses in the DFT code, 3 runs (130 atoms): 306 to 741 s each on 8 vCPUs (AMD EPYC).", "r²SCAN+rVV10 relaxation, 5 runs (130 atoms): 72 to 468 s each on 8 vCPUs (AMD EPYC).", "run in the DFT code that needed more memory, 3 runs: 250 to 357 s each on 8 vCPUs (AMD EPYC).", "r²SCAN+rVV10 single point, 3 runs (130 atoms): 178 to 316 s each on 16 vCPUs (AMD EPYC).", "rev-vdW-DF2 and RPBE single points (130 atoms): 91 s on 8 vCPUs (AMD EPYC).", "HSE06 single point (130 atoms): 25 s on one H200.", "ωB97M-V single point (130 atoms): 49 s on one H200."]}